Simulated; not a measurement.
{"formula": "Hf3Al3C5", "space_group": "P6_3/mmc", "property": "shifts of the vibrations at Γ with pressure", "method": {"name": "harmonic modes at Γ, from force constants by perturbation theory in r²SCAN, in cells with 2% less and more volume, with the shape and atoms relaxed", "program": "The DFT code, with our own scripts for the modes and their slopes", "known_error": "In our only test on a metal, Sb, the slope was nearly twice the measured one, while in 14 insulators without moments, half of 62 measured slopes, all under 10 cm⁻¹ per GPa, were met within 0.4."}, "notes": ["A Grüneisen parameter is −d ln ν/d ln V, and a slope is that times the frequency over the bulk modulus, both at zero pressure and 0 K.", "Under 50 cm⁻¹ neither a Grüneisen parameter nor a slope counts as a value, since a small error in the forces can change them much.", "In our tests, two codes' Grüneisen parameters differed by up to 0.15 for lines above 170 cm⁻¹, and mostly by up to 0.4 for those from 90 to 150, and none under 90 was compared. For a line near 90 cm⁻¹ that pressure softens fast, they were −5.9 and −4.4.", "The k-points can move a metal's low modes far: in our tests a denser mesh raised one by half in one metal, and made a large imaginary one real in another.", "Wavevectors q are in the reciprocal axes of the conventional cell.", "The values leave out spin–orbit coupling."], "caution": "Some of these results are doubtful; see the notes after them.", "structure": {"cell": {"a": 3.319, "c": 27.392}, "sites": [["Hf", "2a", 0, 0, 0], ["Hf", "4f", "1/3", "2/3", 0.5944], ["Al", "2b", 0, 0, 0.25], ["Al", "4f", "1/3", "2/3", 0.1765], ["C", "2c", "1/3", "2/3", 0.25], ["C", "4e", 0, 0, 0.151], ["C", "4f", "1/3", "2/3", 0.0497]], "relaxed_in": "r²SCAN", "starting_structure": "a calculated one from the Materials Project"}, "values": {"highest_mode_slope_cm-1_per_GPa": 4.5, "highest_mode_gruneisen_parameter": 1.16, "least_gruneisen_parameter_of_modes_from_50_cm-1": 1.06, "modes": [{"frequency_cm-1": 44, "symmetry": "E2u", "allowed_in": "neither Raman nor infrared", "gruneisen_parameter": null, "slope_cm-1_per_GPa": null, "kinetic_energy_and_motion": "Hf 93%"}, {"frequency_cm-1": 64, "symmetry": "B2u", "allowed_in": "neither Raman nor infrared", "gruneisen_parameter": 2.0, "slope_cm-1_per_GPa": 0.6, "kinetic_energy_and_motion": "Hf 93%"}, {"frequency_cm-1": 71, "symmetry": "E2g", "allowed_in": "Raman", "gruneisen_parameter": 1.4, "slope_cm-1_per_GPa": 0.5, "kinetic_energy_and_motion": "Hf 69%, Al 21%"}, {"frequency_cm-1": 90, "symmetry": "E1g", "allowed_in": "Raman", "gruneisen_parameter": 1.6, "slope_cm-1_per_GPa": 0.7, "kinetic_energy_and_motion": "Hf 94%"}, {"frequency_cm-1": 97, "symmetry": "B1g", "allowed_in": "neither Raman nor infrared", "gruneisen_parameter": 1.2, "slope_cm-1_per_GPa": 0.6, "kinetic_energy_and_motion": "Hf 52%, Al 42%"}, {"frequency_cm-1": 122, "symmetry": "E1u", "allowed_in": "infrared", "gruneisen_parameter": 1.6, "slope_cm-1_per_GPa": 0.9, "kinetic_energy_and_motion": "Hf 80%"}, {"frequency_cm-1": 127, "symmetry": "E2u", "allowed_in": "neither Raman nor infrared", "gruneisen_parameter": 1.7, "slope_cm-1_per_GPa": 1.1, "kinetic_energy_and_motion": "Hf 99%"}, {"frequency_cm-1": 144, "symmetry": "E2g", "allowed_in": "Raman", "gruneisen_parameter": 2.0, "slope_cm-1_per_GPa": 1.4, "kinetic_energy_and_motion": "Al 52%, Hf 29%, C 19%"}, {"frequency_cm-1": 146, "symmetry": "E1u", "allowed_in": "infrared", "gruneisen_parameter": 2.0, "slope_cm-1_per_GPa": 1.4, "kinetic_energy_and_motion": "Al 47%, Hf 36%, C 17%"}, {"frequency_cm-1": 148, "symmetry": "A1g", "allowed_in": "Raman", "gruneisen_parameter": 1.3, "slope_cm-1_per_GPa": 0.9, "kinetic_energy_and_motion": "Hf 91%"}, {"frequency_cm-1": 148, "symmetry": "A2u", "allowed_in": "infrared", "gruneisen_parameter": 1.4, "slope_cm-1_per_GPa": 1.0, "kinetic_energy_and_motion": "Al 77%, Hf 20%"}, {"frequency_cm-1": 188, "symmetry": "B1g", "allowed_in": "neither Raman nor infrared", "gruneisen_parameter": 1.42, "slope_cm-1_per_GPa": 1.3, "kinetic_energy_and_motion": "Al 62%, Hf 32%"}, {"frequency_cm-1": 215, "symmetry": "B2u", "allowed_in": "neither Raman nor infrared", "gruneisen_parameter": 1.33, "slope_cm-1_per_GPa": 1.4, "kinetic_energy_and_motion": "Hf 95%"}, {"frequency_cm-1": 216, "symmetry": "A2u", "allowed_in": "infrared", "gruneisen_parameter": 1.39, "slope_cm-1_per_GPa": 1.4, "kinetic_energy_and_motion": "Hf 72%, Al 20%"}, {"frequency_cm-1": 239, "symmetry": "E1g", "allowed_in": "Raman", "gruneisen_parameter": 1.4, "slope_cm-1_per_GPa": 1.6, "kinetic_energy_and_motion": "Al 73%, C 23%"}, {"frequency_cm-1": 241, "symmetry": "E2u", "allowed_in": "neither Raman nor infrared", "gruneisen_parameter": 1.39, "slope_cm-1_per_GPa": 1.6, "kinetic_energy_and_motion": "Al 73%, C 22%"}, {"frequency_cm-1": 282, "symmetry": "E2g", "allowed_in": "Raman", "gruneisen_parameter": 1.18, "slope_cm-1_per_GPa": 1.6, "kinetic_energy_and_motion": "Al 74%, C 25%"}, {"frequency_cm-1": 283, "symmetry": "E1u", "allowed_in": "infrared", "gruneisen_parameter": 1.18, "slope_cm-1_per_GPa": 1.6, "kinetic_energy_and_motion": "Al 75%, C 24%"}, {"frequency_cm-1": 292, "symmetry": "B1g", "allowed_in": "neither Raman nor infrared", "gruneisen_parameter": 1.67, "slope_cm-1_per_GPa": 2.3, "kinetic_energy_and_motion": "C 44%, Al 41%"}, {"frequency_cm-1": 296, "symmetry": "A2u", "allowed_in": "infrared", "gruneisen_parameter": 1.59, "slope_cm-1_per_GPa": 2.2, "kinetic_energy_and_motion": "C 40%, Al 34%, Hf 27%"}, {"frequency_cm-1": 395, "symmetry": "B2u", "allowed_in": "neither Raman nor infrared", "gruneisen_parameter": 1.85, "slope_cm-1_per_GPa": 3.5, "kinetic_energy_and_motion": "Al 62%, C 28%"}, {"frequency_cm-1": 399, "symmetry": "A1g", "allowed_in": "Raman", "gruneisen_parameter": 1.88, "slope_cm-1_per_GPa": 3.5, "kinetic_energy_and_motion": "Al 66%, C 26%"}, {"frequency_cm-1": 492, "symmetry": "A2u", "allowed_in": "infrared", "gruneisen_parameter": 1.41, "slope_cm-1_per_GPa": 3.3, "kinetic_energy_and_motion": "C 70%, Al 28%"}, {"frequency_cm-1": 517, "symmetry": "B2u", "allowed_in": "neither Raman nor infrared", "gruneisen_parameter": 1.25, "slope_cm-1_per_GPa": 3.0, "kinetic_energy_and_motion": "C 93%"}, {"frequency_cm-1": 528, "symmetry": "B1g", "allowed_in": "neither Raman nor infrared", "gruneisen_parameter": 1.44, "slope_cm-1_per_GPa": 3.6, "kinetic_energy_and_motion": "C 55%, Al 45%"}, {"frequency_cm-1": 534, "symmetry": "E2u", "allowed_in": "neither Raman nor infrared", "gruneisen_parameter": 1.45, "slope_cm-1_per_GPa": 3.6, "kinetic_energy_and_motion": "C 94%"}, {"frequency_cm-1": 534, "symmetry": "E1u", "allowed_in": "infrared", "gruneisen_parameter": 1.45, "slope_cm-1_per_GPa": 3.6, "kinetic_energy_and_motion": "C 94%"}, {"frequency_cm-1": 548, "symmetry": "E1g", "allowed_in": "Raman", "gruneisen_parameter": 1.44, "slope_cm-1_per_GPa": 3.7, "kinetic_energy_and_motion": "C 93%"}, {"frequency_cm-1": 549, "symmetry": "E2g", "allowed_in": "Raman", "gruneisen_parameter": 1.43, "slope_cm-1_per_GPa": 3.7, "kinetic_energy_and_motion": "C 93%"}, {"frequency_cm-1": 559, "symmetry": "A2u", "allowed_in": "infrared", "gruneisen_parameter": 1.26, "slope_cm-1_per_GPa": 3.3, "kinetic_energy_and_motion": "C 78%, Al 21%"}, {"frequency_cm-1": 601, "symmetry": "E2u", "allowed_in": "neither Raman nor infrared", "gruneisen_parameter": 1.67, "slope_cm-1_per_GPa": 4.8, "kinetic_energy_and_motion": "C 78%, Al 22%; stretches Al–C"}, {"frequency_cm-1": 602, "symmetry": "E1u", "allowed_in": "infrared", "gruneisen_parameter": 1.67, "slope_cm-1_per_GPa": 4.8, "kinetic_energy_and_motion": "C 78%, Al 22%; stretches Al–C"}, {"frequency_cm-1": 606, "symmetry": "E1g", "allowed_in": "Raman", "gruneisen_parameter": 1.61, "slope_cm-1_per_GPa": 4.6, "kinetic_energy_and_motion": "C 81%, Al 19%; stretches Al–C"}, {"frequency_cm-1": 607, "symmetry": "E2g", "allowed_in": "Raman", "gruneisen_parameter": 1.61, "slope_cm-1_per_GPa": 4.6, "kinetic_energy_and_motion": "C 81%, Al 19%; stretches Al–C"}, {"frequency_cm-1": 636, "symmetry": "A1g", "allowed_in": "Raman", "gruneisen_parameter": 1.08, "slope_cm-1_per_GPa": 3.2, "kinetic_energy_and_motion": "C 80%, Al 19%"}, {"frequency_cm-1": 647, "symmetry": "B2u", "allowed_in": "neither Raman nor infrared", "gruneisen_parameter": 1.12, "slope_cm-1_per_GPa": 3.4, "kinetic_energy_and_motion": "C 72%, Al 28%"}, {"frequency_cm-1": 652, "symmetry": "B1g", "allowed_in": "neither Raman nor infrared", "gruneisen_parameter": 1.06, "slope_cm-1_per_GPa": 3.3, "kinetic_energy_and_motion": "C 98%"}, {"frequency_cm-1": 657, "symmetry": "A1g", "allowed_in": "Raman", "gruneisen_parameter": 1.09, "slope_cm-1_per_GPa": 3.4, "kinetic_energy_and_motion": "C 89%"}, {"frequency_cm-1": 762, "symmetry": "A2u", "allowed_in": "infrared", "gruneisen_parameter": 1.99, "slope_cm-1_per_GPa": 7.2, "kinetic_energy_and_motion": "C 91%; stretches Al–C"}, {"frequency_cm-1": 767, "symmetry": "B1g", "allowed_in": "neither Raman nor infrared", "gruneisen_parameter": 1.99, "slope_cm-1_per_GPa": 7.2, "kinetic_energy_and_motion": "C 90%; stretches Al–C"}, {"frequency_cm-1": 821, "symmetry": "E2g", "allowed_in": "Raman", "gruneisen_parameter": 1.16, "slope_cm-1_per_GPa": 4.5, "kinetic_energy_and_motion": "C 72%, Al 28%; stretches Al–C"}, {"frequency_cm-1": 821, "symmetry": "E1u", "allowed_in": "infrared", "gruneisen_parameter": 1.16, "slope_cm-1_per_GPa": 4.5, "kinetic_energy_and_motion": "C 72%, Al 28%; stretches Al–C"}], "bulk_modulus_GPa": 212, "percent_change_of_axes_for_1_percent_of_volume": {"a": 0.3, "c": 0.39}}, "ground_state": {"method": "r²SCAN", "program": "dft", "energy_above_hull_meV_per_atom": 0, "magnetic_order": "none"}, "notes_on_the_results": {"notes": ["If it's really a metal, free electrons largely hide the infrared lines.", "Its harmonic spectrum, by frozen waves, has a mode of 56i cm⁻¹ at q = (1/4, 1/4, 0), so the crystal may distort at 0 K, and all of this is for the undistorted structure."]}, "run_times": {"this_property": ["r²SCAN relaxation in a fixed cell, 5 runs (22 atoms, 450 k-points): from 21 s to 37 s (both of those: 3 steps) on 16 vCPUs (AMD EPYC), summing to 2.2 min.", "r²SCAN DFPT Γ-point phonons with their ground state, 3 runs (22 atoms, 450 k-points): 39 to 42 min each on 16 vCPUs (AMD EPYC), summing to 2.0 h.", "Together these used 33 vCPU-hours."]}}